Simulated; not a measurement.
{"formula": "Ti3SBr6Cl", "space_group": "P3m1", "property": "refractive index and optical absorption", "method": {"name": "r²SCAN+U+rVV10 by independent particles, moved to HSE06's gap, without excitons, local fields, phonons or spin–orbit coupling", "program": "dft", "known_error": "We have no test on magnets, and in our tests on 54 other crystals with direct gaps over 1.2 eV, it missed the refractive index measured below the gap by 3% on average."}, "notes": ["In a magnet one shift for all transitions is crude, and those within an ion's own shell, which colour many such crystals, are missing. Its magnetic order, with its orbitals, has less symmetry than the given structure, and so adds to any difference between polarisations. Domains, or warmth, would average that part out. Local fields would lower the index and the absorption most for light polarised perpendicular to its layers. In our tests on four layered semiconductors, that index less the one within the layers was 0.2 to 0.6 too high, so a large birefringence may be half the real one, and a small one many times too small or of the wrong sign.", "HSE06 can hold up moments and open a false gap in a compound that is really a metal, as many with one d electron or a mixed valence are.", "The onsets share the error of HSE06's gap. In our tests on 44 magnetic insulators of 3d metals, HSE06 missed the measured gap, mostly an edge of absorption, by 0.7 eV on average, and was usually too wide.", "The remaining notes are on the crystal's structure and ground state.", "In our tests on five chlorides and bromides, the gap in r²SCAN with a U was up to 1.5 eV too narrow.", "r²SCAN+U+rVV10 can choose the wrong magnetic order, or give one to a crystal that really has none.", "A U can give moments to a compound with one d electron that really has none, as it does the metal SrVO₃, and VO₂, whose ions really pair."], "caution": "Some of these results are doubtful; see the notes after them.", "structure": {"cell": {"a": 7.359, "c": 6.105}, "sites": [["Ti", "3d", 0.1601, 0.8399, 0], ["S", "1a", 0, 0, 0.2105], ["Br", "3d", 0.4974, 0.5026, 0.237], ["Br", "3d", 0.8358, 0.1642, 0.7439], ["Cl", "1b", "1/3", "2/3", 0.7774]], "relaxed_in": "r²SCAN+U+rVV10 (U = 1.4 eV on Ti)", "starting_structure": "a calculated one, made by putting other elements into a structure from the Materials Project or the Crystallography Open Database and relaxing it with the learned potential PET-OMat"}, "values": {"refractive_index_at_long_wavelengths": 2.18, "electronic_permittivity": 4.76, "refractive_index_at_589_nm": 2.34, "refractive_index_at_589_nm_by_polarisation": {"across c": 2.42, "along c": 2.18}, "birefringence_at_long_wavelengths": 0.154, "birefringence_at_589_nm": 0.271, "abbe_number": null, "onset_of_direct_absorption_at_1_per_μm_eV": 2.37, "onset_above_band_gap_eV": 0.07, "onset_of_direct_absorption_at_10_per_μm_eV": 3.56, "direct_absorption_at_589_nm_per_μm": 0, "efficiency_of_an_ideal_solar_cell_0.5_μm_thick_by_direct_absorption_percent": 13.9}, "ground_state": {"method": "r²SCAN+U+rVV10", "program": "dft", "energy_above_hull_meV_per_atom": 18, "magnetic_order": "antiferromagnetic"}, "notes_on_the_results": {"notes": ["Every transition is moved up by 0.77 eV, which makes the least direct gap 2.33 eV, as in HSE06. The band gap in HSE06 is 2.31 eV, and without phonons nothing is absorbed between the two.", "The transition across r²SCAN+U+rVV10's least direct gap is forbidden or nearly so: its Kane energy 2|p|²/m is under 0.01 eV. The first transition at that point whose mean Kane energy is 1 eV or more lies 1.95 eV higher.", "Some polarisation reaches 1 per μm at 2.34 eV, and at 3.36 eV all of them do, a spread of 1.01 eV. By axis, it is first reached at 2.36 eV across c and 3.36 eV along c.", "Up to 9 eV, the mean ε₂, smoothed by 0.1 eV, has peaks of 0.86 at 2.7 eV, 4.6 at 4.4 eV and 5.2 at 6.1 eV.", "The mean index rises by 0.0929 from 656 to 486 nm, for an Abbe number of 14.5, which doesn't count, since the crystal absorbs at or near those wavelengths.", "Sunlight (AM1.5G) offers 8.8 mA/cm² above the band gap of 2.31 eV, of which a film 500 nm thick on a mirror, with no reflection at its front, absorbs 7.5. With only the radiative loss of a perfect absorber with that gap, a film's efficiency would be 13.9%.", "The order of its spins splits polarisations that the given structure makes alike, so the spread of the onsets is unsure, and the birefringence may owe something to that order.", "The remaining notes are on the crystal's structure and ground state.", "In its magnetic order, a distortion shifts atoms by up to 0.01 Å, which is averaged out in the structure that is given."]}, "run_times": {"this_property": ["HSE06 single point with band energies (22 atoms, 18 k-points, bands at 7 k-points, spin-polarised): 2.5 min on 32 vCPUs (Intel Xeon).", "r²SCAN+U+rVV10 single point with independent-particle optics (22 atoms, 108 k-points, 224 bands, k·p interpolation between the k-points, spin-polarised): 3.9 min on 16 vCPUs (Intel Xeon).", "r²SCAN+U+rVV10 single point with independent-particle optics (22 atoms, 108 k-points, 1 k-point for the optics, 69 empty bands, spin-polarised): 3.3 min on 16 vCPUs (Intel Xeon).", "Together these used 3.3 vCPU-hours."]}}